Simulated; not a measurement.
{"formula": "Sr2InGaSe5", "space_group": "Cmc2_1", "property": "refractive index and optical absorption", "method": {"name": "r²SCAN+rVV10 by independent particles, moved to HSE06's gap, without excitons, local fields, phonons or spin–orbit coupling", "program": "dft", "known_error": "In our tests on 54 crystals with direct gaps over 1.2 eV, it missed the refractive index measured below the gap by 3% on average, while Abbe numbers were about a quarter too high, and absorption near the edge was often only half the measured."}, "notes": ["The onsets share the error of HSE06's gap. In our tests on 150 semiconductors to which it gave 1 to 4 eV, HSE06 missed the measured gap by 0.3 eV on average, and was up to about 1 eV too narrow in ionic ones.", "Coordinates of k are in the reciprocal axes of the conventional cell.", "The remaining notes are on the crystal's structure and ground state.", "The gap in r²SCAN+rVV10 is typically 20 to 30% too narrow, by our tests."], "caution": "Some of these results are doubtful; see the notes after them.", "structure": {"cell": {"a": 4.013, "b": 18.868, "c": 12.443}, "sites": [["Sr", "4a", 0, 0.1136, 0], ["Sr", "4a", 0, 0.1208, 0.3735], ["In", "4a", 0, 0.2213, 0.6537], ["Ga", "4a", 0, 0.4385, 0.2368], ["Se", "4a", 0, 0.0453, 0.627], ["Se", "4a", 0, 0.2835, 0.0059], ["Se", "4a", 0, 0.3155, 0.3011], ["Se", "4a", 0, 0.3581, 0.6839], ["Se", "4a", 0, 0.4974, 0.404]], "relaxed_in": "r²SCAN+rVV10", "starting_structure": "a calculated one from the Alexandria database"}, "values": {"refractive_index_at_long_wavelengths": 2.57, "electronic_permittivity": 6.61, "refractive_index_at_589_nm": 2.87, "refractive_index_at_589_nm_by_polarisation": {"along a": 2.91, "along b": 2.75, "along c": 2.96}, "birefringence_at_long_wavelengths": 0.103, "birefringence_at_589_nm": 0.215, "abbe_number": null, "onset_of_direct_absorption_at_1_per_μm_eV": 2.22, "onset_above_band_gap_eV": 0.2, "onset_of_direct_absorption_at_10_per_μm_eV": 2.92, "direct_absorption_at_589_nm_per_μm": 0.28, "efficiency_of_an_ideal_solar_cell_0.5_μm_thick_by_direct_absorption_percent": 17.3}, "ground_state": {"method": "r²SCAN+rVV10", "program": "dft", "energy_above_hull_meV_per_atom": 19, "magnetic_order": "none"}, "notes_on_the_results": {"notes": ["Every transition is moved up by 0.42 eV, which makes the least direct gap 2.09 eV, as in HSE06. The band gap in HSE06 is 2.02 eV, and without phonons nothing is absorbed between the two.", "The transition across r²SCAN+rVV10's least direct gap, at a point near k = (0, 0.76, 0), is weak: its Kane energy 2|p|²/m is 0.16 eV, as a mean over polarisations (0.49 along a, 0.00 along b and 0.00 along c). The first transition at that point whose mean Kane energy is 1 eV or more lies 1.53 eV higher.", "Some polarisation reaches 1 per μm at 2.14 eV, and at 2.27 eV all of them do, a spread of 0.13 eV. By axis, it is first reached at 2.27 eV along a, 2.27 eV along b and 2.14 eV along c.", "Up to 9 eV, the mean ε₂, smoothed by 0.1 eV, has a peak of 11 at 6.2 eV.", "Light of 589 nm lies above the direct gap, so the index there is the real part of a complex one, which we haven't tested and which can change fast with the wavelength. The mean index rises by 0.1882 from 656 to 486 nm, for an Abbe number of 10.0, which doesn't count, since the crystal absorbs at or near those wavelengths.", "Sunlight (AM1.5G) offers 14.1 mA/cm² above the band gap of 2.02 eV, of which a film 500 nm thick on a mirror, with no reflection at its front, absorbs 11.0 by direct transitions. With only the radiative loss of a perfect absorber with that gap, a film's efficiency would be 17.3%.", "Spin–orbit coupling, which is left out, narrows the least direct gap by 0.10 eV, and may move the onsets by as much."]}, "run_times": {"this_property": ["HSE06 single point with band energies (18 atoms, 20 k-points, bands at 6 k-points): 53 s on 16 vCPUs (AMD EPYC).", "r²SCAN+rVV10 single point with independent-particle optics (18 atoms, 40 k-points, 20-point k-mesh for the optics, 231 bands, k·p interpolation between the k-points): 2.8 min on 4 vCPUs (AMD EPYC).", "r²SCAN+rVV10 single point with independent-particle optics (18 atoms, 40 k-points, 1 k-point for the optics, 52 empty bands): 84 s on 4 vCPUs (AMD EPYC).", "Together these used 31 vCPU-minutes."]}}